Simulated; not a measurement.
{"formula": "Nb6FeAs2", "space_group": "P-62m", "property": "relaxed structure and formation energy", "method": {"name": "r²SCAN", "program": "dft", "known_error": "On magnetic metals in our tests, it missed measured formation enthalpies by 0.08 eV per atom and volumes by 2% on average. Its competing phases and elements may have used any of our builds. Put on one zero, their energies agreed within 0.13 meV per atom in nine of ten, but about one magnetic run in fifty ended in another state."}, "notes": ["A learned potential took the relaxation's first steps, and DFT finished it. No distortion of lower symmetry was looked for, except any that an order of spins or orbitals brings, so the crystal may be unstable against one.", "The hull is built from a list of measured and predicted phases of these elements, in the same method. Most of those were relaxed by a learned potential and then loosely by DFT, which in a few left the potential's cell as it was.", "In our tests the cohesive energies of 22 transition metals missed by 0.4 eV per atom on average, and a compound carries its elements' errors in proportion.", "The states at the Fermi level are averaged over about 0.1 eV.", "A label such as Nb1 counts that element's sites, in the structure's order.", "The formation energy is relative to bcc Nb, ferromagnetic bcc Fe and black As (not its usual form).", "Our list of phases has no other structure of this formula, so none was compared.", "r²SCAN puts the magnetic metals Cr, Fe and Co too low in energy beside many of their compounds, so one that has been made can seem unstable, most of all where that element is among its competing phases. In our tests, the formation energies of CoSb, Co₂P, Zr₂Co, HfCo₂, FeGe, FeSi and Cr₃Si lay about 0.1 to 0.2 eV per atom above measured ones, but those of Pt's alloys with Cr or Fe (CrPt₃, FePt, FePt₃ and Fe₃Pt) lay about as far below.", "r²SCAN can give a metal moments that are too large, or that the real one lacks, and can choose the wrong order."], "values": {"formation_energy_eV_per_atom": -0.387, "energy_above_hull_meV_per_atom": 65, "cohesive_energy_eV_per_atom": 5.83, "band_gap_eV": 0.0, "states_at_fermi_level_per_eV_per_atom": 0.67, "unenhanced_sommerfeld_coefficient_mJ_per_K2_per_mol_of_atoms": 1.58, "density_g_per_cm3": 8.5, "volume_Å3_per_atom": 16.57, "magnetic_order": "antiferromagnetic", "kind_of_order_is_decided_in_this_method": true, "net_moment_μB_per_formula_unit": 0.0, "dimensions_of_bonding": 3, "is_polar": false, "nearest_neighbours_Å": {"Nb–Fe": 2.46, "Nb–As": 2.71}, "neighbours": {"Nb1": "4 As at 2.74 Å, 1 Fe at 2.92 Å and 8 Nb (2 at 2.95, 4 at 3.07 and 2 at 3.44 Å)", "Nb2": "2 Fe at 2.46 Å (89° apart), 2 As at 2.71 Å and 10 Nb at 2.95 to 3.44 Å", "Fe": "9 Nb (6 at 2.46 and 3 at 2.92 Å)", "As": "9 Nb (3 at 2.71 and 6 at 2.74 Å)"}, "shortest_distances_of_other_pairs_Å": {"Fe–Fe": 3.44}, "lowest_mixture_of_other_formulas": [{"formula": "Nb3As", "space_group": "P4_2/n", "share_of_atoms": 0.8, "formation_energy_eV_per_atom": -0.508, "structure_is_from": "the Materials Project"}, {"formula": "NbFe5", "space_group": "F-43m", "share_of_atoms": 0.133, "formation_energy_eV_per_atom": -0.019, "structure_is_from": "Alexandria"}, {"formula": "Nb2As", "space_group": "Pnnm", "share_of_atoms": 0.067, "formation_energy_eV_per_atom": -0.64, "structure_is_by_analogy": true}], "energy_above_that_mixture_meV_per_atom": 65}, "structure": {"cell": {"a": 7.075, "c": 3.44}, "sites": [["Nb", "3f", 0.413, 0, 0], ["Nb", "3g", 0.7512, 0, 0.5], ["Fe", "1a", 0, 0, 0], ["As", "2d", "1/3", "2/3", 0.5]], "relaxed_in": "r²SCAN", "before_relaxation": {"source": "a calculated one from the Alexandria database", "space_group": "P-62m", "cell": {"a": 7.128, "c": 3.444}, "sites": [["Nb", "3f", 0.41, 0, 0], ["Nb", "3g", 0.7513, 0, 0.5], ["Fe", "1a", 0, 0, 0], ["As", "2d", "1/3", "2/3", 0.5]]}}, "notes_on_the_results": {"notes": ["Through its 4 As, Nb1 shares edges with 8 Nb, and corners with 16 Nb (Nb–As–Nb 69 to 141°). Through its 2 As, Nb2 shares edges with 2 Nb, and corners with 12 Nb (Nb–As–Nb 69 to 141°). That count leaves out Fe."]}, "run_times": {"relaxation_and_ground_state": ["The learned potential PET-OMat, first guess at the structure, which DFT may not use (9 atoms): 7 s on 4 vCPUs (AMD EPYC).", "r²SCAN single point, 10 runs (9 atoms): from 16 s (576 k-points, light settings) to 35 s (432 k-points, spin-polarised, light settings) on 4 vCPUs (AMD EPYC), summing to 3.9 min.", "r²SCAN single point, 11 runs (spin-polarised): from 19 s (18 atoms, 162 k-points, light settings) to 2.4 min (36 atoms, 144 k-points, light settings) on 16 vCPUs (AMD EPYC), summing to 9.6 min.", "r²SCAN relaxation, 2 runs (9 atoms, 297 k-points, 6 steps): 20 to 26 s each on 4 vCPUs (AMD EPYC).", "r²SCAN relaxation, 7 runs: from 12 s (9 atoms, 686 k-points, 3 steps) to 63 s (18 atoms, 7×7×7 k-mesh, spin-polarised, 4 steps) on 16 vCPUs (AMD EPYC), summing to 4.7 min.", "r²SCAN single point with band energies (18 atoms, 7×7×7 k-mesh, bands at 92 k-points, spin-polarised): 62 s on 16 vCPUs (AMD EPYC).", "Together these used 4.4 vCPU-hours."]}}